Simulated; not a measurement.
{"formula": "Cs2HgSe2", "space_group": "Pbam", "property": "relaxed structure and ground state", "method": {"name": "r²SCAN0", "program": "dft", "in_general": "The crystal is relaxed with density functional theory in a plane-wave PAW code, using r²SCAN0, a hybrid of r²SCAN with a quarter of exact exchange, with spin. DFT starts from a learned potential's guess (PET-MAD or PET-OMat) where that lies near the starting structure, and from the starting structure too where the guess goes far. A few collinear magnetic orders are tried wherever a moment survives, and the relaxation keeps the starting symmetry unless such an order lowers it. All this is at 0 K, for perfectly ordered crystals, without zero-point energy, spin–orbit coupling, a Hubbard U or long-range dispersion forces. Here r²SCAN relaxes each crystal first and searches its magnetic orders. r²SCAN0 then relaxes it again on a coarser k-mesh, and its energy is corrected to the usual mesh by the change that r²SCAN shows between the two. In HSE06, where we tested it, that leaves an error of about 2 meV per atom in an insulator, and up to 20 in a metal. Where both functionals give a crystal no moments and a gap of over 0.15 eV, and r²SCAN shows that the coarser mesh displaces its structure, that is corrected in the same way.", "caveats": ["Here k is in the reciprocal axes of the conventional cell. r²SCAN0 is meant for wide gaps. In our tests, those that it put under 5 eV were 0.8 eV too wide on average."]}, "values": {"volume_Å3_per_atom": 41.56, "density_g_per_cm3": 4.99, "formation_energy_eV_per_atom": -1.114, "band_gap_eV": 3.72, "least_direct_gap_eV": 3.75, "magnetic_order": "none"}, "structure": {"cell": {"a": 8.299, "b": 10.474, "c": 4.781}, "sites": [["Cs", "4g", 0.1069, 0.334, 0], ["Hg", "2b", 0, 0, 0.5], ["Se", "4h", 0.2339, 0.594, 0.5]], "relaxed_in": "r²SCAN0", "starting_structure": "a measured one from the Crystallography Open Database", "before_relaxation": {"space_group": "Pbam", "cell": {"a": 8.185, "b": 10.33, "c": 4.711}, "sites": [["Cs", "4g", 0.1078, 0.3331, 0], ["Hg", "2b", 0, 0, 0.5], ["Se", "4h", 0.2302, 0.5944, 0.5]]}}, "measured": ["Measured at 100 K: a = 8.185 Å, b = 10.330 Å and c = 4.711 Å (Donsbach and Dehnen, Inorganic Chemistry Frontiers, 2016; COD 4349600). The relaxed volume is 4.3% larger. In the measured cell, the relaxed fractional coordinates put every atom within 0.04 Å of its measured place."], "notes_on_the_results": {"notes": ["Relaxed Cs₂HgSe₂: space group Pbam, 10 atoms in the primitive cell, 41.56 Å³ per atom, 4.99 g/cm³", "Neighbours: Cs has 6 Se (2 at 3.71, 2 at 3.77 and 2 at 3.78 Å) [CsSe₆ trigonal prism]. Hg has 2 Se at 2.42 Å (180° apart). Se has 1 Hg at 2.42 Å and 6 Cs (2 at 3.71, 2 at 3.77 and 2 at 3.78 Å). The shortest Cs–Cs distance is 3.90 Å.", "Formation energy: −1.114 eV per atom, from bcc Cs (space group Im-3m), bcc Hg (space group Im-3m; r²SCAN0 puts this form 18 meV per atom lower than α-Hg) and trigonal Se (space group P3_121).", "Magnetism: no moments.", "r²SCAN had relaxed the crystal to 41.80 Å³ per atom.", "Band gap (r²SCAN0): 3.72 eV, indirect, from a point near k = (0.39, 0, 0) to Γ. At their nearest, the two edges' k-points lie 0.29 Å⁻¹ apart. The least direct gap is 3.75 eV, at Γ. On this structure r²SCAN's gap is 2.31 eV, and its least direct gap is 2.34 eV. Here k is in the reciprocal axes of the conventional cell. r²SCAN0 is meant for wide gaps. In our tests, those that it put under 5 eV were 0.8 eV too wide on average."]}, "run_times": {"this_calculation": ["r²SCAN single point, 3 runs (10 atoms): from 6 s (16 k-points) to 16 s (45 k-points, spin-polarised) on 4 vCPUs (AMD EPYC), summing to 33 s.", "r²SCAN relaxation (10 atoms, 45 k-points, 6 steps): 17 s on 4 vCPUs (AMD EPYC).", "r²SCAN relaxation (10 atoms, 96 k-points, 2 steps): 20 s on 16 vCPUs (Intel Xeon).", "r²SCAN0 relaxation (10 atoms, 16 k-points, 4 steps): 65 s on 16 vCPUs (AMD EPYC).", "r²SCAN single point with band energies (10 atoms, 45 k-points, bands at 62 k-points): 13 s on 16 vCPUs (Intel Xeon).", "r²SCAN single point with band energies, 2 runs (10 atoms, 45 k-points): 8 s (bands at 7 k-points) and 9 s (bands at 15 k-points) on 4 vCPUs (AMD EPYC).", "r²SCAN0 single point with band energies (10 atoms, 45 k-points, bands at 3 k-points): 94 s on 16 vCPUs (Intel Xeon).", "Together these used 56 vCPU-minutes."]}}